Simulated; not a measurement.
{"formula": "Sr2Pt4Al5", "space_group": "Fmmm", "property": "plasma frequency and Fermi velocity", "method": {"name": "r²SCAN", "program": "The DFT code and BoltzTraP2 26.3.1", "known_error": "In our tests on 28 metals, its plasma frequencies missed the measured ones by 13% in the median and were mostly too high, most of all in the magnets Fe and FeSn, at 1.7 and 2.6 times the measured."}, "notes": ["BoltzTraP2 interpolated the bands from 1109 irreducible k-points. The sums over the Fermi surface are at 300 K, without spin–orbit coupling. The plasma frequency is Drude's, unscreened. All electrons are taken to have one mean free path λ, which isn't calculated. Correlations that make electrons heavier are left out."], "structure": {"cell": {"a": 5.87, "b": 11.752, "c": 13.312}, "sites": [["Sr", "8i", 0, 0, 0.3414], ["Pt", "16m", 0, 0.1491, 0.1251], ["Al", "4a", 0, 0, 0], ["Al", "8e", 0.25, 0.25, 0], ["Al", "8f", 0.25, 0.25, 0.25]], "relaxed_in": "r²SCAN", "starting_structure": "a calculated one from the Alexandria database"}, "values": {"plasma_frequency_eV": 3.38, "rms_fermi_velocity_1e5_m_per_s": 5.17, "resistivity_times_mean_free_path_1e-16_ohm_m2": 24.5, "lowest_plasma_frequency_eV": 2.86, "highest_plasma_frequency_eV": 3.8, "resistivity_times_mean_free_path_along_best_axis_1e-16_ohm_m2": 19.6, "resistivity_times_mean_free_path_along_worst_axis_1e-16_ohm_m2": 32.0}, "ground_state": {"method": "r²SCAN", "program": "dft", "energy_above_hull_meV_per_atom": 91, "magnetic_order": "none"}, "notes_on_the_results": {"notes": ["The plasma frequency is 3.80 eV along b, 3.40 along c and 2.86 along a, with a root mean square of 3.38. On their own k-mesh, these sums have 0.34 states per eV and atom at the Fermi level.", "The resistivity times λ is 19.6 × 10⁻¹⁶ Ω m² along b, 24.8 along c and 32.0 along a, with a harmonic mean of 24.5."]}, "run_times": {"this_property": ["r²SCAN single point with band energies, 7 runs (11 atoms, 240 k-points): from 13 s (bands at 69 k-points) to 35 s (bands at 320 k-points) on 16 vCPUs (Intel Xeon), summing to 3.0 min.", "BoltzTraP2, band interpolation and Boltzmann transport, 4 runs (11 atoms, 7 bands): from 4 s (69 irreducible k-points) to 11 s (1,109 irreducible k-points) on 4 vCPUs (AMD EPYC), summing to 29 s.", "Together these used 49 vCPU-minutes."]}}